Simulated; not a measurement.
{"formula": "SeO2", "space_group": "P4_2/mbc", "property": "Bader charges", "method": {"name": "r²SCAN+rVV10, with Bader's analysis of the density", "program": "our DFT code", "known_error": "In our tests on over 100 crystals, our DFT code's and VASP's mean charges of an element differed by 0.01 e in the median, and by about 0.3 e at most, in perchlorates, where our DFT code's match a calculation with all the electrons."}, "notes": ["Sites are numbered by element in the order of the structure's list, and are given only where an element's atoms differ by 0.05 e or more.", "A Bader charge is not an oxidation state: in a salt it's usually smaller, and in an alloy it also counts how the atoms share the space.", "Our own script averages the atoms' charges, and gives any maximum of the density on a bond between two like atoms of a non-metal or metalloid to those atoms.", "The remaining notes are on the crystal's structure and ground state.", "The gap in r²SCAN+rVV10 is typically 20 to 30% too narrow, by our tests."], "values": {"mean_charges_e": {"Se": 2.1, "O": -1.05}, "charges_of_unlike_sites_e": {"O1": -1.01, "O2": -1.09}, "mean_basin_volumes_Å3": {"Se": 14.1, "O": 14.7}}, "structure": {"cell": {"a": 8.283, "c": 5.065}, "sites": [["Se", "8h", 0.1352, 0.207, 0], ["O", "8g", 0.3622, 0.8622, 0.25], ["O", "8h", 0.0586, 0.8278, 0]], "relaxed_in": "r²SCAN+rVV10", "starting_structure": "a calculated one from the Materials Project"}, "ground_state": {"method": "r²SCAN+rVV10", "program": "our DFT code", "energy_above_hull_meV_per_atom": 0, "magnetic_order": "none"}, "notes_on_the_results": {"notes": ["The remaining notes are on the crystal's structure and ground state.", "The crystal's relaxation began in space group Pbam with 24 atoms in the primitive cell, and ended within 0.03 Å of the higher symmetry of space group P4_2/mbc."]}, "run_times": {"this_property": ["Our DFT code, r²SCAN+rVV10 single point with Bader charges (24 atoms, 128 k-points): 22 s on 16 vCPUs (Intel Xeon)."]}}